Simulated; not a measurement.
{"formula": "HfZrFe", "space_group": "C2/m", "property": "magnetic ordering temperature, exchange couplings and magnons", "method": {"name": "r²SCAN linear response, with a classical Monte Carlo", "program": "The DFT code and UppASD 6.0.2"}, "notes": ["The spins are turned slightly, with all the electrons free to relax, and the energy is mapped on E = −Σ J e·e over pairs of unit vectors, so a positive J favours parallel spins.", "The model leaves out anisotropy, which can hold a collinear order against a small gain.", "The Curie–Weiss temperature is much rougher than an ordering temperature, and can have the wrong sign where couplings compete.", "A coupling's neighbours are the number of such pairs that an atom of its first site has, on average.", "The values leave out spin–orbit coupling.", "The remaining notes are on the crystal's structure and ground state.", "r²SCAN puts the magnetic metals Cr, Fe and Co too low in energy beside many of their compounds, so one that has been made can seem unstable, most of all where that element is among its competing phases.", "r²SCAN can give a metal moments that are too large, or that the real one lacks, and can choose the wrong order."], "caution": "Some of these results are doubtful; see the notes after them.", "structure": {"cell": {"a": 11.073, "b": 3.337, "c": 7.346, "beta": 123.96}, "sites": [["Hf", "4i", 0.1622, 0, 0.0695], ["Zr", "4i", 0.4121, 0, 0.6269], ["Fe", "4i", 0.1345, 0, 0.6807]], "relaxed_in": "r²SCAN", "starting_structure": "a calculated one from the Alexandria database"}, "values": {"neel_temperature_K": null, "mean_field_temperature_K": null, "curie_weiss_temperature_K": 285, "model_keeps_the_order": false, "magnon_bandwidth_meV": null, "mean_spins_with_what_they_induce_μB": {"Fe": 0.93}, "chief_couplings": [{"pair": "Fe–Fe", "distance_Å": 2.66, "neighbours": 1, "spins": "parallel", "J_meV": 15.6}, {"pair": "Fe–Fe", "distance_Å": 3.34, "neighbours": 2, "spins": "parallel", "J_meV": 28.2}, {"pair": "Fe–Fe", "distance_Å": 4.23, "neighbours": 2, "spins": "opposed", "J_meV": -13.2}, {"pair": "Fe–Fe", "distance_Å": 4.27, "neighbours": 2, "spins": "parallel", "J_meV": -7.9}, {"pair": "Fe–Fe", "distance_Å": 4.9, "neighbours": 2, "spins": "opposed", "J_meV": -4.4}, {"pair": "Fe–Fe", "distance_Å": 6.67, "neighbours": 2, "spins": "parallel", "J_meV": 6.5}, {"pair": "Fe–Fe", "distance_Å": 6.82, "neighbours": 1, "spins": "parallel", "J_meV": 12.2}]}, "ground_state": {"method": "r²SCAN", "program": "dft", "energy_above_hull_meV_per_atom": 148, "magnetic_order": "antiferromagnetic"}, "notes_on_the_results": {"notes": ["In this calculation it is a metal. The moments on Hf (0.23 μB) and Zr (0.18 μB) count as induced, and not as spins. Induced moments are by Hirshfeld's partitioning.", "All of one atom's couplings add up to: Fe +105 meV. In such a sum each counts as positive where it favours this order. The model fades them out between 12 and 24 Å, and each sum is of the faded ones, though the chief couplings are given whole. In the model, parallel spins lie 16 meV per spin above this order, with the structure held.", "Cooled in UppASD, the model ends in a spiral or canted state, 6.8 meV per spin below this order. That gain is 11.5% of the cooled state's energy. In that state the Fe–Fe pairs at 2.66 Å that are parallel in this order have a mean cosine of −0.01, and the Fe–Fe pairs at 4.27 Å that are parallel in this order have a mean cosine of −0.01.", "In a classical Monte Carlo (UppASD) the cooled state orders at 294 K, against 460 K in mean field. Since that state isn't the collinear order that was calculated, neither of its temperatures is given as a value. Couplings from small turns may not hold so far from the calculated order, so they suggest only that turning some spins would lower it. Moments this small change their size as they turn, which the model leaves out, so the temperatures may be wrong by a factor of two or more.", "The response is on a k-mesh of 378 points, with a smearing of 0.1 eV.", "A metal's distant couplings converge slowly. In our test on 142 metals of up to 16 atoms, by the force theorem, a k-mesh 1.5 times as fine, with the couplings faded out by 36 Å, changed the mean-field temperature by a median 1%. It changed those stiffnesses and magnon speeds that we would give as values by a median 3%, and one in ten by over 14%, and it reversed the order's stability against small turns in 9 of the metals."]}, "run_times": {"this_property": ["r²SCAN single point (12 atoms, 72 k-points, spin-polarised, light settings): 15 s on 4 vCPUs (Intel Xeon).", "r²SCAN single point with exchange couplings (12 atoms, 378 k-points, spin-polarised): 11 min on 16 vCPUs (Intel Xeon).", "UppASD, classical Heisenberg Monte Carlo temperature scan with the model's ground state (4 spins and 2,062 couplings per cell, supercells of some thousands of spins): 11 min on 2 vCPUs (AMD EPYC).", "Together these used 3.3 vCPU-hours."]}}